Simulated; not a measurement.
{"material": "amorphous Zr₂Al₂O₇", "defect": "interstitial Li", "method": "These results are calculated by density functional theory, in the hybrid HSE06 unless a key names another functional. The film is modelled by 6 periodic cells, with no surface, which were chosen from 8 for a low energy and a wide gap. First the learned potential PET-MAD-S 1.6 quenched them from the melt at about 60 K/ps, with springs to keep hot anions from pairing. r²SCAN then aged each by keeping whichever of over 100 local disturbances lowered it, and r²SCAN+rVV10 relaxed it to zero stress. Plain r²SCAN then relaxed its atoms once more. Each site is a random hollow of a cell. The film only relaxes about the defect, and isn't melted or annealed with it, so an impurity that was there during growth may be bonded otherwise. The search can move the defect by a bond or more, and to another place at each charge. Our plane-wave PAW DFT code relaxed each charge at fixed volume and spin, first in r²SCAN (500 eV) from distorted starts and from the neighbouring charges' structures, and then in HSE06 (450 eV) from the best of those, at Γ. Spin–orbit coupling and zero-point motion are left out. Charged cells have Kumagai and Oba's correction, and vertical levels that of Gake et al., both in our own code, with the film's dielectric constants from perturbation theory in r²SCAN, at Γ in one to three of its cells.", "known_error": "In our tests, mostly on vacancies, H and main-group guests in oxides and nitrides, a site's thermodynamic level in HSE06 moved by 0.05 eV in VASP at the same structures (root mean square), by 0.2 in a cell four times as large, and by 0.2 with 60% more starts, which moved a mean of six sites by 0.1. Most hardly moved, and a few by 1 eV or more. Those starts moved HSE06's vertical levels by 0.4 eV, and formation energies in both HSE06 and r²SCAN by 0.2, apart from two sites in Si₃N₄. Where we compared them, HSE06's gaps of such cells lay from about 1.5 eV under measured ones (SiO₂ and AlN) to about 1 over (Nb₂O₅), so whether a level near an edge is in a real film's gap isn't settled.", "check_against_measurements": "In HSE06, eleven vertical levels in amorphous oxides were 0.9 eV from measured absorption, photoemission and detrapping energies (root mean square), which misses our bar of 0.6, though an absorption also has the attraction that these leave out. The error in a change was 1.2 eV, against 2.1 for predicting none. HSE06's thermodynamic levels in two silicate glasses failed against redox potentials in melts: under 80% of pairs were in order, and changes were worse than predicting none. A melt compensates each charge and these cells don't, and the errors follow the defect's charge, by about 1 eV for each unit.", "definitions": "A level is the Fermi level at which two relaxed charges are equal in energy, whatever barrier lies between them. A vertical level keeps the atoms of its first charge, and has no attraction between electron and hole. Each method's edges are its own highest filled and lowest empty levels of the same cell with nothing added. They can be tail states, and they and the film's own traps can lie on the miscoordinated atoms that a fast quench leaves. U is the level at which a charge gains an electron less that at which it loses one. It is given only at sites where every carrier is on or beside the defect, and the spin on the Li changes in both steps with no bond between anions made or broken, so its mean needn't be the difference of the mean levels. A carrier counts as spread if under about half of it lies in a sphere of 15 atoms' volume. So small a cell can't hold a shallow, hydrogen-like state. A state with no unpaired electron is spin-restricted. Each method has its own state of each charge, which is the lowest that it found, except that one with a spread carrier has to be 0.7 eV lower to count, and one with a carrier trapped elsewhere 0.5 eV. Charges that weren't tried can be lower, as the film itself can trap further carriers. A bond is any contact within 0.45 Å of the covalent radii's sum that no third atom bridges at over 80°. Formation energies have the Fermi level at the method's own valence edge, and exchange atoms with bcc Li. They leave out what the glass itself gained, where undoing the defect shows a gain. If the Li held all the change, its formal valence would be the charge.", "charges_tried": ["+1", "0"], "sites": 6, "levels": [{"charges": "+1/0", "above_valence_edge_in_hse06_ev": {"mean": 4.53, "standard_deviation": 0.22, "sites": 6}, "below_conduction_edge_in_hse06_ev": {"mean": 0.74, "standard_deviation": 0.07, "sites": 6}, "above_valence_edge_by_site_in_hse06_ev": [4.71, 4.8, 4.36, 4.38, 4.27, 4.66], "above_valence_edge_where_all_carriers_are_on_or_beside_the_defect_in_hse06_ev": {"mean": 4.76, "standard_deviation": 0.06, "sites": 2}, "above_valence_edge_in_r2scan_ev": {"mean": 3.68, "standard_deviation": 0.23, "sites": 6}, "notes_on_hse06": ["At 4 of the 6 sites a carrier lies mainly on the film's atoms beyond the defect's first neighbours at charge 0, in a trap that the film has anyway or that the defect made.", "At 2 of the 6 sites the spin changes on the atoms beside the Li, and hardly on the Li itself."]}], "vertical_levels": [{"from_charge": "0", "to_charge": "+1", "above_valence_edge_in_hse06_ev": {"mean": 3.57, "standard_deviation": 0.02, "sites": 2}, "below_conduction_edge_in_hse06_ev": {"mean": 1.92, "standard_deviation": 0.05, "sites": 2}, "above_valence_edge_by_site_in_hse06_ev": [3.58, 3.56, null, null, null, null], "notes_on_hse06": ["At 4 of the 6 sites there is no value, as a carrier lay away from the defect, the orbital nearest the gap wasn't the defect's, the changed state wasn't found on it, or a calculation failed. The mean leaves such sites out."]}], "states_in_hse06": [{"charge": "+1", "sites_where_it_is_the_lowest_of_the_charges_tried_somewhere_in_the_gap": 6, "sites_by_unpaired_electrons": {"0": 6}, "bonds_of_the_added_Li": {"O": {"mean_number": 4.2, "mean_length_angstrom": 2.02}}, "formation_energy_in_r2scan_ev": {"mean": -3.81, "standard_deviation": 0.73, "sites": 6}}, {"charge": "0", "sites_by_where_its_carriers_lie": {"some trapped elsewhere in the film": 4, "on or beside the defect": 2}, "sites_where_it_is_the_lowest_of_the_charges_tried_somewhere_in_the_gap": 6, "sites_by_unpaired_electrons": {"1": 6}, "sites_by_element_with_most_spin": {"Zr": 6}, "the_guests_spin_and_bonds_are_of": "the 2 of these sites with no carrier elsewhere", "spin_on_the_added_Li_where_the_state_has_unpaired_electrons": {"mean": 0.07, "standard_deviation": 0.03, "sites": 2}, "bonds_of_the_added_Li": {"O": {"mean_number": 4.5, "mean_length_angstrom": 1.99}}, "formation_energy_in_r2scan_ev": {"mean": -0.12, "standard_deviation": 0.87, "sites": 6}}], "film": {"cells": 6, "atoms_in_a_cell": {"Al": 20, "O": 70, "Zr": 20}, "atoms_of_all_its_cells_by_number_of_bonds_in_r2scan": {"Al": {"4": 47, "5": 56, "6": 17}, "O": {"2": 7, "3": 295, "4": 111, "5": 7}, "Zr": {"5": 6, "6": 38, "7": 58, "8": 18}}, "density_in_r2scan_rvv10_g_per_cm3": 4.6, "static_dielectric_constant_in_r2scan": 15.85, "electronic_dielectric_constant_in_r2scan": 3.96, "gap_in_hse06_ev": 5.27, "gap_in_r2scan_ev": 4.08, "cells_found_to_trap_one_hole_stably_with_nothing_added_in_hse06": "6 of 6", "level_of_that_hole_above_valence_edge_in_hse06_ev": {"mean": 0.92, "standard_deviation": 0.11, "sites": 6}, "cells_found_to_trap_one_electron_stably_with_nothing_added_in_hse06": "6 of 6", "level_of_that_electron_above_valence_edge_in_hse06_ev": {"mean": 4.69, "standard_deviation": 0.18, "sites": 6}}, "run_times": ["a batch of r²SCAN relaxations in our DFT code, 52 runs (110 to 111 atoms): 10 to 527 s each on 16 vCPUs (AMD EPYC).", "a batch of HSE06 relaxations in our DFT code, 25 runs (110 to 111 atoms): 32 to 554 s each on 16 vCPUs (AMD EPYC, Intel Xeon).", "a batch of HSE06 single points in our DFT code, 2 runs (111 atoms): 38 to 39 s each on 16 vCPUs (AMD EPYC)."]}